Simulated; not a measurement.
{"formula": "NiCoCr4S8", "space_group": "F-43m", "property": "dielectric response", "method": {"name": "r²SCAN+U (U = 2.3 eV on Co, 1 eV on Cr and 2.4 eV on Ni) finite displacements for the vibrations and the Born charges, by forces and Berry phases, and HSE06 perturbation theory for the electronic permittivity, at 0 K, in its magnetic order and averaged over that order's domains", "program": "dft", "known_error": "In our tests of this method on magnetic insulators in which HSE06 gave a value, most of them with a U, the electronic permittivity was typically 5% from the measured one (12 crystals, whose mean errors reached 10%), and the static one typically 7% (15, many measured at room temperature, whose mean errors reached 21%)."}, "notes": ["Perturbation theory here doesn't take r²SCAN with spin, so the electronic permittivity is HSE06's, on the same structure.", "The indices and the reflectance, at normal incidence, hold well below the gap and above the vibrations, and the polarisability is by Clausius and Mossotti's relation.", "Tensors have x along a and y in the plane of a and b, and a Born tensor is that of the atom at its site's listed position, with a row for each direction of the field. An element's sites are numbered in the structure's order.", "The listed frequencies are harmonic, at Γ and transverse, with each degenerate set given once. Stability away from Γ wasn't calculated.", "The static permittivity is for a cell that keeps its shape, so it leaves out any part from a piezoelectric strain.", "The remaining notes are on the crystal's structure and ground state.", "r²SCAN's large moments can open a gap in a chalcogenide or pnictide of Fe, Co or Ni that is really a metal, as FeSe is, though a real gap may also be over twice as wide.", "r²SCAN can choose the wrong magnetic order, or give one to a crystal that really has none."], "caution": "Some of these results are doubtful; see the notes after them.", "structure": {"cell": {"a": 9.884}, "sites": [["Ni", "4a", 0, 0, 0], ["Co", "4c", 0.25, 0.25, 0.25], ["Cr", "16e", 0.6251, 0.6251, 0.6251], ["S", "16e", 0.3828, 0.3828, 0.3828], ["S", "16e", 0.8676, 0.8676, 0.8676]], "relaxed_in": "r²SCAN", "starting_structure": "a calculated one from the Materials Project"}, "values": {"static_permittivity": 10.7, "electronic_permittivity": 8.27, "ionic_permittivity": 2.39, "refractive_index": 2.88, "principal_refractive_indices": [2.875, 2.875, 2.875], "birefringence": 0.0, "reflectance_below_the_gap": 0.234, "electronic_polarisability_Å3_per_formula_unit": 42.0, "static_permittivity_tensor": [[10.7, 0, 0], [0, 10.7, 0], [0, 0, 10.7]], "electronic_permittivity_tensor": [[8.27, 0, 0], [0, 8.27, 0], [0, 0, 8.27]], "born_charges_e": [{"site": "Ni", "mean": 1.87}, {"site": "Co", "mean": 2.07}, {"site": "Cr", "mean": 2.37, "tensor": [[2.37, 0.44, 0.44], [0.44, 2.37, 0.44], [0.44, 0.44, 2.37]]}, {"site": "S1", "mean": -1.69, "tensor": [[-1.69, -0.11, -0.11], [-0.11, -1.69, -0.11], [-0.11, -0.11, -1.69]]}, {"site": "S2", "mean": -1.67, "tensor": [[-1.67, -0.05, -0.05], [-0.05, -1.67, -0.05], [-0.05, -0.05, -1.67]]}], "infrared_active_frequencies_cm-1": [142, 148, 262, 294, 324, 348, 375], "permittivity_that_each_adds": [0.17, 0.01, 0.03, 0.04, 1.41, 0.07, 0.66], "other_optical_frequencies_cm-1": [140, 209, 244, 252, 303, 303, 306, 372, 383], "highest_polar_longitudinal_frequency_cm-1": 398}, "ground_state": {"method": "r²SCAN", "program": "dft", "energy_above_hull_meV_per_atom": 2, "magnetic_order": "ferrimagnetic"}, "notes_on_the_results": {"notes": ["In r²SCAN the gap is under 0.3 eV, so the crystal was relaxed again in r²SCAN+U, with a U of 2.3 eV on Co, 1 eV on Cr and 2.4 eV on Ni. These results are for that crystal, and the structure that is given is the one from which it began. The new cell is 3.0% larger, and its gap on the k-mesh is 0.87 eV.", "Of the 2.39 that the ions add to the mean permittivity, 1.41 comes from the vibration at 324 cm⁻¹ (kinetic energy 53% Cr and 45% S) and 0.66 from that at 375 cm⁻¹ (65% S and 31% Cr). The lowest vibration that adds 0.1 or more is at 142 cm⁻¹ (41% Ni, 27% S and 25% Cr), and adds 0.17. The polar vibrations' mean frequency, weighted by what each adds and taken over inverse squares, is 289 cm⁻¹.", "The lowest optical vibration's kinetic energy is 59% Cr and 41% S, and the highest one's 97% S.", "Where the gap without exact exchange is narrow or closed, as it is here, HSE06's electronic permittivity can be far off.", "For comparison, the crystal was relaxed again and calculated wholly in PBEsol, with a U of 3.32 eV on Co, 2.8 eV on Cr and 6.2 eV on Ni. Against the new cell's, its volume there is 2.7% smaller. Its gap on the k-mesh is then 0.30 eV. That gives a mean electronic permittivity of 13.26 and a static one of 15.4, with the lowest vibration at 132 cm⁻¹. That relaxation, and any run in PBEsol with phonons or Berry phases, count in this record's times, but not in its values.", "The remaining notes are on the crystal's structure and ground state.", "A distortion to a lower symmetry strains the crystal by up to 1.6% and shifts atoms by up to 0.08 Å, which is averaged out in the structure that is given."]}, "run_times": {"this_property": ["r²SCAN+U single point, 2 runs (28 atoms, 24 k-points, spin-polarised): 82 s to 1.8 min each on 4 vCPUs (Intel Xeon).", "r²SCAN+U single point, 2 runs (spin-polarised): 19 s (14 atoms, 144 k-points) and 79 s (28 atoms, 128 k-points) on 16 vCPUs (Intel Xeon).", "r²SCAN+U search for the lowest filling of the orbitals (28 atoms, 8 k-points, spin-polarised, light settings): 3.5 min on 4 vCPUs (Intel Xeon).", "r²SCAN+U relaxation, 2 runs (28 atoms, spin-polarised): 63 s (72 k-points, 2 steps) and 74 s (36 k-points, 8 steps) on 16 vCPUs (Intel Xeon).", "r²SCAN+U single point with band energies, 3 runs (14 atoms, 144 k-points, spin-polarised): from 18 s (bands at 15 k-points) to 26 s (bands at 96 k-points) on 16 vCPUs (Intel Xeon), summing to 65 s.", "r²SCAN+U finite-difference Γ-point phonons with their ground state (14 atoms, 108 k-points, spin-polarised): 12 min on 16 vCPUs (Intel Xeon).", "r²SCAN+U single point with Berry-phase polarisation, 34 runs (14 atoms, 6×6×6 k-mesh, spin-polarised): 23 to 95 s each on 16 vCPUs, summing to 30 min.", "HSE06 single point (14 atoms, 3×3×3 k-mesh, spin-polarised): 2.7 min on 16 vCPUs (Intel Xeon).", "HSE06 DFPT permittivity and Born charges with their ground state (14 atoms, 3×3×3 k-mesh, further k-points of its own for the field's response, spin-polarised): 15 min on 32 vCPUs (Intel Xeon).", "PBEsol+U single point, 7 runs (spin-polarised): from 64 s (14 atoms, 180 k-points) to 1.8 min (28 atoms, 24 k-points) on 4 vCPUs (Intel Xeon), summing to 11 min.", "PBEsol+U single point (28 atoms, 128 k-points, spin-polarised): 71 s on 16 vCPUs (Intel Xeon).", "PBEsol+U search for the lowest filling of the orbitals (28 atoms, 4 k-points, spin-polarised, light settings): 7.2 min on 4 vCPUs (Intel Xeon).", "PBEsol+U relaxation, 2 runs (28 atoms, spin-polarised): 74 s (90 k-points, 2 steps) and 94 s (36 k-points, 8 steps) on 16 vCPUs (Intel Xeon).", "PBEsol+U single point with band energies, 2 runs (14 atoms, 180 k-points, spin-polarised): 21 s (bands at 32 k-points) and 34 s (bands at 96 k-points) on 16 vCPUs (Intel Xeon).", "PBEsol+U single point with band energies (14 atoms, 180 k-points, bands at 11 k-points, spin-polarised): 71 s on 4 vCPUs (Intel Xeon).", "PBEsol+U DFPT Γ-point phonons, permittivity and Born charges with their ground state (14 atoms, 180 k-points, 720-point k-mesh for the field's response in a reduced basis, spin-polarised): 40 min on 16 vCPUs (AMD EPYC).", "Together these used 35 vCPU-hours."]}}